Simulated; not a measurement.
{"formula": "Pd0.25Rh0.75Te", "space_group": "P6_3/mmc", "property": "random alloy", "of": {"alloy": "Pd1-xRhxTe", "x": 0.75}, "method": {"name": "r²SCAN on a special quasirandom cell of 64 atoms, at 0 K and without the entropy of mixing", "program": "The DFT code, and icet 4.0 for the arrangement", "known_error": "We have no test on such alloys, and in our tests on eight alloys of two metals, the mixing energy missed the measured or fitted one by 17 meV per atom on average, and by 48 in Cu–Au."}, "notes": ["Neither end member was found to have moments, and the cell was calculated without spin.", "The distances are means over each shared site's 8 nearest atoms.", "The formation energy is relative to fcc Rh, fcc Pd (ferromagnetic in r²SCAN, unlike the real metal; the moments lower that metal by about 10 meV per Pd atom) and trigonal Te."], "values": {"mixing_energy_meV_per_atom": 3.2, "interaction_parameter_eV_per_shared_site": 0.034, "formation_energy_eV_per_atom": -0.342, "density_g_per_cm3": 9.39, "volume_Å3_per_atom": 20.45, "volume_above_vegards_law_percent": 0.2, "mean_nearest_neighbour_distances_Å": {"Pd–Pd": 2.8, "Pd–Rh": 2.85, "Pd–Te": 2.8, "Rh–Rh": 2.87, "Rh–Te": 2.73}}, "structure": {"cell": {"a": 4.068, "c": 5.707}, "sites": [[{"Pd": 0.25, "Rh": 0.75}, "2a", 0, 0, 0], ["Te", "2c", "1/3", "2/3", 0.25]], "relaxed_in": "r²SCAN", "starting_structure": "one between the relaxed PdTe and RhTe, both begun in the structure of PdTe, which is a measured one from the Crystallography Open Database"}, "ground_state": {"method": "r²SCAN", "program": "dft", "energy_above_hull_meV_per_atom": 65}, "notes_on_the_results": {"notes": ["Among measured and predicted phases the hull is of RhTe (P2_1/c), Rh3Te4 (C2/m) and Pd3Te2 (R32), and lies 62 meV per atom below the end members in this structure, from which the mixing energy is taken.", "The mixing energy takes the end members on the cell's own k-points, and would be 2.8 meV per atom with them on their usual meshes. In our tests on small cells of metals, the k-points left errors of up to 4 meV per atom in the mixing energy.", "The structure is the supercell's average, in PdTe's symmetry, and the atoms lie up to 0.15 Å from its sites. A learned potential took the relaxation's first steps, and DFT finished it."]}, "run_times": {"this_property": ["r²SCAN single point, 4 runs (4 atoms): from 3 s (486 k-points, light settings) to 6 s (486 k-points, spin-polarised, light settings) on 4 vCPUs, summing to 18 s.", "r²SCAN relaxation, 2 runs (4 atoms, 4 steps): 4 s (567 k-points) and 21 s (3,072 k-points) on 4 vCPUs.", "r²SCAN single point with band energies (4 atoms, 700 k-points, bands at 218 k-points): 25 s on 4 vCPUs (Intel Xeon Platinum 8259CL).", "r²SCAN single point with density of states (4 atoms, 1,960 k-points): 7 s on 4 vCPUs (AMD EPYC 9R45).", "r²SCAN+SOC single point with density of states (4 atoms, 1,960 k-points): 9 s on 16 vCPUs (AMD EPYC).", "The learned potential PET-MAD, first guess at the structure, which DFT may not use (4 atoms): 19 s on 4 vCPUs (AMD EPYC).", "r²SCAN single point, 11 runs: from 4 s (4 atoms, 600 k-points, light settings) to 13 s (8 atoms, 300 k-points, spin-polarised, light settings) on 4 vCPUs (AMD EPYC), summing to 84 s.", "r²SCAN single point, 3 runs: from 14 s (4 atoms, 1,280 k-points) to 4.5 min (64 atoms, 80 k-points) on 16 vCPUs (AMD EPYC), summing to 5.0 min.", "r²SCAN relaxation (4 atoms, 567 k-points, 4 steps): 7 s on 4 vCPUs (AMD EPYC).", "r²SCAN relaxation, 2 runs (4 steps): 8 s (4 atoms, 3,468 k-points) and 2.7 min (64 atoms, 36 k-points) on 16 vCPUs (AMD EPYC).", "r²SCAN single point with band energies (4 atoms, 700 k-points, bands at 218 k-points): 7 s on 4 vCPUs (AMD EPYC).", "The learned potential PET-MAD, relaxations of the shaken end members, with the choice of their supercell (64 atoms): 35 s on 4 vCPUs (Intel Xeon).", "icet and the learned potential PET-MAD, search for a special quasirandom structure, and its relaxation to start DFT from (64 atoms): 37 s on 4 vCPUs (Intel Xeon).", "Together these used 2.4 vCPU-hours.", "Of these, the runs added for a random alloy's supercell (methods run: r²SCAN, a learned potential) used 2.4 vCPU-hours.", "A calculation may also rest on runs that weren't added for it.", "Its runs, timed or not, include those on its pure end members."]}}